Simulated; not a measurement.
{"material": "amorphous SiO₂/largely crystalline HfO₂ with an oxide layer of 75% V and 25% Sr", "family": "dipole layers between amorphous silica and largely crystalline hafnia", "design": {"dopant": "V", "codopant": "Sr", "share": 25}, "added_cations_1e14_per_cm2": {"Sr": 1.81, "V": 5.44}, "method": "Learned potentials made this structure. NEP89 quenched the two films, and PET-MAD relaxed them, and then, with every mass set to 25 u, melted the middle of the stack at 5000 K, held it at 3200 K for 4.5 ps, cooled it to 1400 K in 9 ps and then to 100 K, and relaxed it. r²SCAN at 500 eV (PAW, Γ point, dipole correction) then relaxed it for up to 12 steps, towards 0.12 eV/Å. Atoms tagged 0 stayed where the potentials put them, and those tagged 2 moved as one body. The undoped stacks' and crystalline oxides' values were calculated beforehand in the DFT code, with the same PAW files. A threshold shift is the vacuum step of a blank, which is the same stack with a layer of HfO₂, less this stack's.", "check_against_measurements": "This method missed its check: for six elements, differences between mean shifts were 0.32 V off, where 0.25 was allowed and predicting no change gives 0.44. That supports a large change's direction, and not its size. The other quantities are unchecked. Measured with Sr alone, in other stacks: the most negative of five caps of unknown dose (Kirsch et al., Applied Physics Letters, 2008), whose shifts were 0.25 to 0.6 V in size (Sivasubramani et al., VLSI Symposium 2007). No measured shift was compared for V.", "limits": "There is no silicon channel, gate metal or fixed charge, and the layer was put at the interface by hand. The potentials have no explicit long-range electrostatics. PET-MAD's energies favour large dipoles more than r²SCAN's do, so it probably exaggerates differences between layers. The slab's free faces can set its gap. The melt's height is fixed by an assumed volume for each oxide, which the added thickness mostly repeats.", "note": "This is one small glass. Its step scatters from glass to glass by 0.6 to 1.2 V, depending on the layer, so only the mean of many is a prediction. A state's shares are as the DFT code divides it among the atoms, and another division would give other shares.", "zero_of_the_shifts": "The blank only adds HfO₂ to HfO₂, which should shift nothing, yet its vacuum step lies 0.26 ± 0.05 V from that of the stack with no layer, for an unknown cause. So the zero of these shifts is unsure by about that much, and those from the blank were mostly more negative than the measured ones.", "threshold_shift_of_all_cells_V": {"mean": -0.378, "standard_error": 0.071, "cells": 126, "mean_from_the_stack_with_no_layer": -0.111}, "r2SCAN": {"vacuum_step_hafnia_less_silica_eV": -1.206, "slab_gap_eV": 2.047, "highest_filled_state_shares": {"O": 0.94, "Si": 0.0, "Hf": 0.05, "V": 0.01, "Sr": 0.01}, "lowest_empty_state_shares": {"O": 0.26, "Si": 0.0, "Hf": 0.03, "V": 0.71, "Sr": 0.0}, "threshold_shift_V": -0.496, "largest_force_left_eV_per_angstrom": 0.329, "dopants": {"Sr": {"effective_coordination_number": 6.18, "oxygen_bond_angstrom": 2.591, "share_of_its_oxygens_on_Si": 0.29, "share_of_its_oxygens_on_Hf": 0.57}, "V": {"effective_coordination_number": 3.88, "oxygen_bond_angstrom": 1.719, "share_of_its_oxygens_on_Si": 0.22, "share_of_its_oxygens_on_Hf": 0.57}}, "Si_O_Si_bridges": 45, "oxygens_on_one_Si": 6, "O_O_bonds": 0}, "structure_from_the_learned_potentials": {"cell_angstrom": [10.5, 10.5, 30.0], "elements": "O O O O O Si Si Si Si O Si Si O O O O O O O O Si Si O O Si Si O O O O Si O O Si Si O O Si O O Si Si Si Si O Si O O O O O O Si Si O O O Si O O O O O Si O O O O O Si O O Hf O Hf Hf Hf Hf O O O O O O O O O O O Hf O O O O O O O O O O O O O O Hf Hf Hf O O O O O Hf Hf Hf O O O O O Hf Hf Hf Hf Hf Hf O Hf O Hf Hf O O O O O Hf Hf O O Hf O O O O O O V O V O Sr V V O V O O O O O O V O O Sr O O O", "tags": "0110100111100100111001010110001111000011111110111000011100000000001110012211112111212112212221211212122112122121212112121221222211221111212221121111111111111111111111111", "positions_angstrom": [[1.5, 6.109, 8.812], [8.463, 1.507, 12.102], [9.807, 8.891, 12.153], [9.453, 1.032, 5.485], [8.639, 6.691, 12.229], [4.208, 8.184, 6.49], [9.647, 2.476, 6.28], [7.06, 4.086, 13.477], [10.095, 7.343, 12.614], [4.276, 9.609, 11.328], [8.147, 4.946, 9.605], [3.072, 6.487, 8.679], [7.533, 4.379, 8.181], [8.639, 3.876, 13.092], [8.498, 3.562, 5.866], [2.8, 2.696, 7.804], [0.976, 0.104, 11.432], [0.191, 2.701, 11.537], [6.093, 7.818, 12.038], [9.347, 2.106, 7.843], [7.524, 4.675, 6.595], [9.124, 2.959, 11.807], [7.769, 8.031, 7.924], [2.242, 1.745, 10.038], [6.704, 9.218, 7.954], [0.123, 6.896, 9.136], [6.434, 5.383, 12.747], [3.265, 4.152, 5.72], [8.193, 6.123, 6.21], [9.105, 8.671, 5.684], [1.45, 1.652, 11.438], [6.806, 0.365, 13.82], [9.339, 0.165, 9.946], [4.656, 8.485, 12.468], [9.963, 10.041, 5.996], [0.976, 9.902, 5.477], [5.645, 8.907, 6.769], [2.952, 1.328, 8.669], [6.139, 0.808, 11.126], [2.479, 2.132, 12.613], [7.075, 6.537, 11.808], [2.566, 6.476, 11.656], [10.325, 9.642, 10.801], [6.918, 1.27, 12.476], [9.544, 5.788, 9.64], [2.338, 2.895, 6.248], [4.172, 9.558, 16.956], [3.379, 6.734, 10.255], [7.05, 5.948, 10.287], [3.351, 7.867, 7.843], [0.69, 3.065, 6.115], [9.98, 10.101, 7.619], [4.397, 5.188, 6.358], [5.171, 10.389, 10.186], [5.946, 9.215, 9.389], [3.417, 7.442, 12.641], [5.934, 4.643, 6.155], [2.359, 10.478, 6.092], [3.961, 5.355, 7.926], [3.424, 9.337, 5.67], [2.252, 0.192, 7.724], [2.692, 1.472, 5.497], [4.458, 0.77, 8.932], [8.807, 7.499, 6.817], [10.143, 7.243, 7.68], [4.354, 6.725, 5.743], [0.258, 8.364, 9.859], [8.416, 3.62, 10.503], [6.274, 2.722, 12.949], [9.003, 0.622, 8.4], [7.481, 0.161, 7.97], [0.946, 6.763, 11.803], [3.848, 4.984, 24.094], [4.998, 3.233, 24.519], [7.834, 8.358, 20.308], [5.01, 5.231, 15.799], [0.12, 6.926, 19.232], [2.476, 0.437, 16.953], [10.248, 3.243, 24.523], [3.658, 5.579, 18.697], [6.247, 0.47, 16.578], [7.001, 8.875, 18.447], [2.556, 3.241, 24.47], [0.9, 5.076, 18.994], [5.319, 4.985, 22.705], [7.934, 8.947, 16.046], [9.201, 6.506, 20.695], [5.318, 8.486, 22.703], [10.245, 10.242, 24.518], [5.433, 10.26, 18.613], [7.803, 10.24, 24.468], [7.845, 8.49, 22.511], [5.319, 1.488, 22.7], [0.583, 10.38, 17.12], [2.554, 10.238, 24.466], [4.624, 8.132, 19.144], [8.73, 3.525, 19.6], [2.598, 1.493, 22.51], [1.538, 10.264, 20.855], [2.596, 8.492, 22.506], [0.098, 7.185, 17.134], [4.996, 10.237, 24.515], [4.993, 6.735, 24.518], [8.7, 1.121, 15.82], [5.307, 3.137, 18.872], [1.184, 10.243, 22.992], [2.812, 1.528, 20.34], [7.847, 4.989, 22.513], [10.244, 6.739, 24.519], [3.943, 6.523, 20.93], [7.802, 6.743, 24.469], [5.998, 6.797, 16.917], [6.437, 3.237, 22.993], [7.906, 1.698, 20.382], [1.187, 3.243, 22.995], [4.058, 10.294, 20.26], [9.456, 1.032, 19.437], [7.848, 1.492, 22.512], [6.948, 10.2, 20.765], [7.806, 3.24, 24.47], [2.372, 4.898, 20.34], [3.846, 8.486, 24.091], [9.096, 8.49, 24.096], [7.804, 5.078, 20.356], [6.433, 6.737, 22.994], [9.1, 4.989, 24.097], [2.552, 6.742, 24.462], [3.852, 1.486, 24.094], [1.466, 6.788, 20.863], [0.362, 10.225, 19.04], [6.435, 10.238, 22.993], [0.068, 8.492, 22.706], [1.456, 3.16, 20.907], [6.585, 3.276, 20.906], [2.816, 4.909, 11.987], [4.113, 1.391, 18.295], [9.1, 1.492, 24.098], [2.936, 8.545, 20.45], [0.07, 1.496, 22.707], [2.597, 4.987, 22.508], [1.182, 6.741, 22.99], [9.636, 8.772, 19.651], [1.66, 1.414, 18.737], [0.068, 4.991, 22.704], [3.851, 3.313, 20.193], [10.418, 7.086, 14.17], [4.891, 3.753, 17.023], [10.042, 6.345, 15.786], [1.664, 8.467, 18.951], [3.779, 8.6, 15.481], [2.659, 1.726, 15.649], [10.378, 3.029, 17.908], [7.527, 0.064, 15.536], [7.509, 7.492, 17.141], [8.3, 6.473, 15.892], [2.56, 3.802, 13.338], [4.739, 9.062, 14.014], [1.18, 4.204, 13.954], [6.616, 4.28, 15.011], [6.542, 1.529, 18.93], [10.321, 4.773, 16.09], [2.307, 9.244, 15.308], [4.873, 6.449, 19.511], [8.277, 6.694, 18.494], [6.536, 6.831, 20.815], [4.912, 1.976, 15.106], [3.883, 4.207, 14.452], [3.74, 6.898, 15.629], [6.103, 5.07, 19.125]]}, "structure_after_r2SCAN": {"cell_angstrom": [10.5, 10.5, 30.0], "elements": "O O O O O Si Si Si Si O Si Si O O O O O O O O Si Si O O Si Si O O O O Si O O Si Si O O Si O O Si Si Si Si O Si O O O O O O Si Si O O O Si O O O O O Si O O O O O Si O O Hf O Hf Hf Hf Hf O O O O O O O O O O O Hf O O O O O O O O O O O O O O Hf Hf Hf O O O O O Hf Hf Hf O O O O O Hf Hf Hf Hf Hf Hf O Hf O Hf Hf O O O O O Hf Hf O O Hf O O O O O O V O V O Sr V V O V O O O O O O V O O Sr O O O", "tags": "0110100111100100111001010110001111000011111110111000011100000000001110012211112111212112212221211212122112122121212112121221222211221111212221121111111111111111111111111", "positions_angstrom": [[1.5, 6.109, 8.812], [8.473, 1.468, 12.071], [9.741, 8.787, 12.079], [9.453, 1.032, 5.485], [8.499, 6.622, 12.147], [4.208, 8.184, 6.49], [9.647, 2.476, 6.28], [6.952, 3.977, 13.498], [9.985, 7.214, 12.467], [4.251, 9.616, 11.302], [8.13, 4.938, 9.599], [3.072, 6.487, 8.679], [7.533, 4.379, 8.181], [8.552, 3.812, 13.114], [8.498, 3.562, 5.866], [2.8, 2.696, 7.804], [0.912, 0.064, 11.464], [0.172, 2.694, 11.564], [5.93, 7.668, 11.974], [9.347, 2.106, 7.843], [7.524, 4.675, 6.595], [9.09, 2.945, 11.823], [7.769, 8.031, 7.924], [2.179, 1.692, 10.021], [6.704, 9.218, 7.954], [0.12, 6.896, 9.138], [6.339, 5.208, 12.649], [3.265, 4.152, 5.72], [8.193, 6.123, 6.21], [9.105, 8.671, 5.684], [1.392, 1.604, 11.423], [6.76, 0.114, 13.593], [9.317, 0.155, 9.941], [4.544, 8.414, 12.389], [9.963, 10.041, 5.996], [0.976, 9.902, 5.477], [5.645, 8.907, 6.769], [2.952, 1.328, 8.669], [6.157, 0.804, 11.026], [2.446, 2.049, 12.585], [6.937, 6.41, 11.757], [2.459, 6.444, 11.568], [10.288, 9.608, 10.781], [6.929, 1.181, 12.398], [9.506, 5.809, 9.623], [2.338, 2.895, 6.248], [3.879, 8.977, 16.74], [3.384, 6.722, 10.242], [6.963, 5.889, 10.218], [3.351, 7.867, 7.843], [0.69, 3.065, 6.115], [9.98, 10.101, 7.619], [4.397, 5.188, 6.358], [5.162, 10.368, 10.154], [5.93, 9.182, 9.376], [3.215, 7.471, 12.565], [5.934, 4.643, 6.155], [2.359, 10.478, 6.092], [3.961, 5.355, 7.926], [3.424, 9.337, 5.67], [2.252, 0.192, 7.724], [2.692, 1.472, 5.497], [4.458, 0.77, 8.932], [8.807, 7.499, 6.817], [10.143, 7.243, 7.68], [4.354, 6.725, 5.743], [0.276, 8.396, 9.799], [8.427, 3.626, 10.508], [6.248, 2.571, 12.963], [9.003, 0.622, 8.4], [7.481, 0.161, 7.97], [0.825, 6.672, 11.585], [3.525, 4.34, 23.709], [4.675, 2.588, 24.134], [7.565, 7.724, 19.931], [4.759, 4.775, 15.889], [-0.151, 6.294, 18.851], [2.162, -0.135, 16.658], [9.925, 2.598, 24.138], [3.587, 5.092, 17.929], [5.847, 0.024, 16.211], [6.786, 8.423, 18.126], [2.233, 2.596, 24.084], [0.661, 4.469, 18.548], [4.996, 4.34, 22.32], [7.779, 8.703, 15.812], [8.889, 5.808, 20.257], [4.995, 7.841, 22.317], [9.922, 9.597, 24.132], [5.132, 9.65, 18.405], [7.48, 9.596, 24.083], [7.522, 7.845, 22.126], [4.996, 0.843, 22.315], [0.265, 9.798, 16.77], [2.23, 9.593, 24.08], [4.395, 7.568, 18.866], [8.439, 2.862, 19.234], [2.274, 0.848, 22.125], [1.23, 9.633, 20.48], [2.273, 7.847, 22.12], [-0.074, 6.632, 16.783], [4.672, 9.592, 24.13], [4.67, 6.09, 24.132], [8.326, 0.952, 15.848], [5.036, 2.472, 18.465], [0.861, 9.598, 22.607], [2.512, 0.919, 19.97], [7.524, 4.344, 22.128], [9.921, 6.094, 24.134], [3.635, 5.749, 20.377], [7.479, 6.098, 24.083], [5.789, 6.447, 16.658], [6.114, 2.592, 22.608], [7.612, 1.064, 20.014], [0.864, 2.598, 22.609], [3.741, 9.671, 20.001], [9.104, 0.351, 19.048], [7.525, 0.847, 22.127], [6.584, 9.554, 20.412], [7.482, 2.596, 24.084], [2.047, 4.23, 19.935], [3.523, 7.841, 23.706], [8.773, 7.845, 23.711], [7.489, 4.394, 19.989], [6.11, 6.092, 22.608], [8.776, 4.344, 23.712], [2.229, 6.097, 24.076], [3.528, 0.842, 23.708], [1.168, 6.152, 20.481], [0.049, 9.607, 18.689], [6.112, 9.593, 22.608], [-0.255, 7.847, 22.321], [1.144, 2.542, 20.536], [6.256, 2.641, 20.518], [2.722, 4.888, 11.916], [3.791, 0.758, 18.092], [8.777, 0.847, 23.712], [2.634, 7.91, 20.079], [-0.254, 0.851, 22.321], [2.274, 4.342, 22.123], [0.859, 6.096, 22.604], [9.408, 8.135, 19.422], [1.319, 0.802, 18.415], [-0.255, 4.346, 22.319], [3.51, 2.77, 19.713], [10.371, 6.773, 13.952], [4.701, 2.941, 16.609], [9.811, 5.874, 15.431], [1.407, 7.851, 18.57], [3.559, 8.136, 15.217], [2.292, 1.253, 15.47], [9.982, 2.343, 17.356], [7.279, -0.2, 15.37], [7.32, 7.155, 16.772], [8.111, 6.298, 15.426], [2.468, 3.757, 13.238], [4.621, 8.935, 13.944], [1.167, 4.189, 14.012], [6.476, 4.213, 15.005], [6.268, 0.883, 18.575], [9.78, 4.281, 15.765], [2.076, 8.77, 15.007], [4.654, 5.848, 19.033], [8.096, 6.291, 18.046], [6.235, 6.182, 20.383], [4.462, 1.403, 14.593], [3.821, 3.88, 14.281], [3.567, 6.442, 15.277], [5.887, 4.432, 18.633]]}, "run_times": ["melt and quench of 2 cells with the learned potential PET-MAD, 64 runs (169 atoms): 2,301 to 7,429 s each on 4 vCPUs (AMD EPYC, Intel Xeon).", "r²SCAN relaxation, 128 runs (169 atoms): 111 to 795 s each on 16 vCPUs (AMD EPYC, Intel Xeon).", "HSE06 single point, 4 runs (169 atoms): 723 to 1,147 s each on 16 vCPUs (AMD EPYC, Intel Xeon)."]}